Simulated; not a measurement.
{"formula": "Bi7Ta3O18", "space_group": "P1", "property": "Raman spectrum", "method": {"name": "harmonic modes at Γ, from force constants, Born charges and Raman tensors by perturbation theory in r²SCAN, with Placzek's formula for a powder's areas at 532 nm and 300 K, off resonance", "program": "The DFT code, with our own scripts for the modes, their symmetries and their areas", "known_error": "In our tests on 40 insulators, half of 110 measured Raman lines were met within 1.4%, and nine in ten within 7%; the line of largest area was the one that is measured strongest in 8 of 10 crystals (whose spectra we took from memory), and no efficiency was set against a measured one."}, "notes": ["Strongest means of largest area. Widths aren't calculated, and a narrow line may stand taller.", "Only a few kinds of bond are examined in naming a mode's motion, so it may also stretch others.", "Polar modes are given at their transverse frequencies, with only the Raman area that is scattered within about 15 cm⁻¹ of those. Their longitudinal and oblique waves scatter at other frequencies, and are left out of the lines, the total and the shares.", "The vibrations are calculated without spin–orbit coupling, which can shift them with such heavy atoms.", "Stability away from Γ wasn't calculated.", "The remaining notes are on the crystal's structure and ground state.", "With spin–orbit coupling a gap in r²SCAN is usually too narrow, so it needn't be nearer the real one than the gap without."], "caution": "Some of these results are doubtful; see the notes after them.", "values": {"lines_allowed_by_symmetry": 165, "strongest_line_cm-1": 97, "strongest_line_percent_of_area": 3, "strongest_line_efficiency_1e-9_per_cm_per_sr": 120, "total_efficiency_1e-9_per_cm_per_sr": 3300, "lines": [{"frequency_cm-1": 22, "symmetry": "A", "area_percent_of_strongest": null, "kinetic_energy_and_motion": "Bi 59%, Ta 24%, O 17%"}, {"frequency_cm-1": 28, "symmetry": "A", "area_percent_of_strongest": null, "kinetic_energy_and_motion": "Bi 78%, Ta 15%"}, {"frequency_cm-1": 33, "symmetry": "A", "area_percent_of_strongest": null, "kinetic_energy_and_motion": "Bi 83%"}, {"frequency_cm-1": 36, "symmetry": "A", "area_percent_of_strongest": null, "kinetic_energy_and_motion": "Bi 73%, O 19%"}, {"frequency_cm-1": 38, "symmetry": "A", "area_percent_of_strongest": null, "kinetic_energy_and_motion": "Bi 83%"}, {"frequency_cm-1": 40, "symmetry": "A", "area_percent_of_strongest": null, "kinetic_energy_and_motion": "Bi 74%, Ta 17%"}, {"frequency_cm-1": 43, "symmetry": "A", "area_percent_of_strongest": null, "kinetic_energy_and_motion": "Bi 67%, Ta 28%"}, {"frequency_cm-1": 48, "symmetry": "A", "area_percent_of_strongest": null, "kinetic_energy_and_motion": "Bi 77%, Ta 19%"}, {"frequency_cm-1": 50, "symmetry": "A", "area_percent_of_strongest": null, "kinetic_energy_and_motion": "Bi 85%"}, {"frequency_cm-1": 53, "symmetry": "A", "area_percent_of_strongest": 28, "kinetic_energy_and_motion": "Bi 88%"}, {"frequency_cm-1": 54, "symmetry": "A", "area_percent_of_strongest": 32, "kinetic_energy_and_motion": "Bi 83%"}, {"frequency_cm-1": 58, "symmetry": "A", "area_percent_of_strongest": 8, "kinetic_energy_and_motion": "Bi 86%"}, {"frequency_cm-1": 61, "symmetry": "A", "area_percent_of_strongest": 19, "kinetic_energy_and_motion": "Bi 76%"}, {"frequency_cm-1": 62, "symmetry": "A", "area_percent_of_strongest": 13, "kinetic_energy_and_motion": "Bi 69%, Ta 25%"}, {"frequency_cm-1": 63, "symmetry": "A", "area_percent_of_strongest": 16, "kinetic_energy_and_motion": "Bi 79%"}, {"frequency_cm-1": 65, "symmetry": "A", "area_percent_of_strongest": 25, "kinetic_energy_and_motion": "Bi 59%, Ta 33%"}, {"frequency_cm-1": 66, "symmetry": "A", "area_percent_of_strongest": 43, "kinetic_energy_and_motion": "Bi 71%, Ta 23%"}, {"frequency_cm-1": 67, "symmetry": "A", "area_percent_of_strongest": 35, "kinetic_energy_and_motion": "Bi 67%, Ta 24%"}, {"frequency_cm-1": 68, "symmetry": "A", "area_percent_of_strongest": 11, "kinetic_energy_and_motion": "Bi 86%"}, {"frequency_cm-1": 70, "symmetry": "A", "area_percent_of_strongest": 32, "kinetic_energy_and_motion": "Bi 65%, Ta 28%"}, {"frequency_cm-1": 72, "symmetry": "A", "area_percent_of_strongest": 22, "kinetic_energy_and_motion": "Bi 66%, Ta 29%"}, {"frequency_cm-1": 74, "symmetry": "A", "area_percent_of_strongest": 7, "kinetic_energy_and_motion": "Bi 77%"}, {"frequency_cm-1": 76, "symmetry": "A", "area_percent_of_strongest": 38, "kinetic_energy_and_motion": "Bi 70%, Ta 18%"}, {"frequency_cm-1": 78, "symmetry": "A", "area_percent_of_strongest": 10, "kinetic_energy_and_motion": "Bi 55%, Ta 39%"}, {"frequency_cm-1": 80, "symmetry": "A", "area_percent_of_strongest": 14, "kinetic_energy_and_motion": "Bi 88%"}, {"frequency_cm-1": 83, "symmetry": "A", "area_percent_of_strongest": 16, "kinetic_energy_and_motion": "Bi 80%"}, {"frequency_cm-1": 86, "symmetry": "A", "area_percent_of_strongest": 15, "kinetic_energy_and_motion": "Bi 71%, Ta 16%"}, {"frequency_cm-1": 88, "symmetry": "A", "area_percent_of_strongest": 22, "kinetic_energy_and_motion": "Bi 83%"}, {"frequency_cm-1": 92, "symmetry": "A", "area_percent_of_strongest": 32, "kinetic_energy_and_motion": "Bi 52%, O 31%, Ta 17%"}, {"frequency_cm-1": 93, "symmetry": "A", "area_percent_of_strongest": 64, "kinetic_energy_and_motion": "Bi 63%, Ta 21%, O 15%"}, {"frequency_cm-1": 96, "symmetry": "A", "area_percent_of_strongest": 44, "kinetic_energy_and_motion": "Bi 71%, O 17%"}, {"frequency_cm-1": 97, "symmetry": "A", "area_percent_of_strongest": 100, "kinetic_energy_and_motion": "Bi 73%, O 17%"}, {"frequency_cm-1": 102, "symmetry": "A", "area_percent_of_strongest": 49, "kinetic_energy_and_motion": "Bi 57%, O 35%"}, {"frequency_cm-1": 104, "symmetry": "A", "area_percent_of_strongest": 100, "kinetic_energy_and_motion": "Bi 50%, O 38%"}, {"frequency_cm-1": 106, "symmetry": "A", "area_percent_of_strongest": 95, "kinetic_energy_and_motion": "Bi 51%, O 39%"}, {"frequency_cm-1": 111, "symmetry": "A", "area_percent_of_strongest": 42, "kinetic_energy_and_motion": "Bi 67%, O 24%"}, {"frequency_cm-1": 111, "symmetry": "A", "area_percent_of_strongest": 37, "kinetic_energy_and_motion": "Bi 58%, O 30%"}, {"frequency_cm-1": 113, "symmetry": "A", "area_percent_of_strongest": 37, "kinetic_energy_and_motion": "O 52%, Bi 39%"}, {"frequency_cm-1": 116, "symmetry": "A", "area_percent_of_strongest": 19, "kinetic_energy_and_motion": "Bi 54%, O 34%"}, {"frequency_cm-1": 120, "symmetry": "A", "area_percent_of_strongest": 22, "kinetic_energy_and_motion": "Bi 52%, O 38%"}, {"frequency_cm-1": 121, "symmetry": "A", "area_percent_of_strongest": 19, "kinetic_energy_and_motion": "Bi 50%, O 38%"}, {"frequency_cm-1": 122, "symmetry": "A", "area_percent_of_strongest": 48, "kinetic_energy_and_motion": "Bi 57%, O 33%"}, {"frequency_cm-1": 125, "symmetry": "A", "area_percent_of_strongest": 22, "kinetic_energy_and_motion": "Bi 65%, O 25%"}, {"frequency_cm-1": 125, "symmetry": "A", "area_percent_of_strongest": 19, "kinetic_energy_and_motion": "Bi 50%, O 28%, Ta 22%"}, {"frequency_cm-1": 126, "symmetry": "A", "area_percent_of_strongest": 20, "kinetic_energy_and_motion": "Bi 55%, O 31%"}, {"frequency_cm-1": 127, "symmetry": "A", "area_percent_of_strongest": 27, "kinetic_energy_and_motion": "Bi 41%, O 36%, Ta 23%"}, {"frequency_cm-1": 131, "symmetry": "A", "area_percent_of_strongest": 13, "kinetic_energy_and_motion": "O 43%, Bi 43%"}, {"frequency_cm-1": 134, "symmetry": "A", "area_percent_of_strongest": 18, "kinetic_energy_and_motion": "Bi 62%, O 28%"}, {"frequency_cm-1": 139, "symmetry": "A", "area_percent_of_strongest": 12, "kinetic_energy_and_motion": "O 48%, Bi 39%"}, {"frequency_cm-1": 144, "symmetry": "A", "area_percent_of_strongest": 16, "kinetic_energy_and_motion": "O 50%, Bi 33%, Ta 17%"}, {"frequency_cm-1": 146, "symmetry": "A", "area_percent_of_strongest": 33, "kinetic_energy_and_motion": "O 53%, Bi 31%, Ta 16%"}, {"frequency_cm-1": 147, "symmetry": "A", "area_percent_of_strongest": 31, "kinetic_energy_and_motion": "O 53%, Bi 36%"}, {"frequency_cm-1": 151, "symmetry": "A", "area_percent_of_strongest": 18, "kinetic_energy_and_motion": "Bi 56%, O 27%, Ta 17%"}, {"frequency_cm-1": 153, "symmetry": "A", "area_percent_of_strongest": 21, "kinetic_energy_and_motion": "Bi 51%, O 32%, Ta 16%"}, {"frequency_cm-1": 155, "symmetry": "A", "area_percent_of_strongest": 26, "kinetic_energy_and_motion": "Bi 61%, O 31%"}, {"frequency_cm-1": 158, "symmetry": "A", "area_percent_of_strongest": 29, "kinetic_energy_and_motion": "O 49%, Bi 41%"}, {"frequency_cm-1": 161, "symmetry": "A", "area_percent_of_strongest": 59, "kinetic_energy_and_motion": "Bi 42%, O 42%, Ta 16%"}, {"frequency_cm-1": 163, "symmetry": "A", "area_percent_of_strongest": 17, "kinetic_energy_and_motion": "O 38%, Ta 38%, Bi 24%"}, {"frequency_cm-1": 165, "symmetry": "A", "area_percent_of_strongest": 10, "kinetic_energy_and_motion": "O 43%, Bi 41%, Ta 16%"}, {"frequency_cm-1": 167, "symmetry": "A", "area_percent_of_strongest": 53, "kinetic_energy_and_motion": "O 61%, Ta 21%, Bi 18%"}, {"frequency_cm-1": 176, "symmetry": "A", "area_percent_of_strongest": 17, "kinetic_energy_and_motion": "O 76%"}, {"frequency_cm-1": 180, "symmetry": "A", "area_percent_of_strongest": 22, "kinetic_energy_and_motion": "O 59%, Ta 23%, Bi 19%"}, {"frequency_cm-1": 182, "symmetry": "A", "area_percent_of_strongest": 10, "kinetic_energy_and_motion": "O 70%, Ta 16%"}, {"frequency_cm-1": 187, "symmetry": "A", "area_percent_of_strongest": 10, "kinetic_energy_and_motion": "O 59%, Ta 32%"}, {"frequency_cm-1": 190, "symmetry": "A", "area_percent_of_strongest": 5, "kinetic_energy_and_motion": "O 67%, Ta 29%"}, {"frequency_cm-1": 194, "symmetry": "A", "area_percent_of_strongest": 13, "kinetic_energy_and_motion": "O 61%, Ta 26%"}, {"frequency_cm-1": 195, "symmetry": "A", "area_percent_of_strongest": 8, "kinetic_energy_and_motion": "Ta 51%, O 43%"}, {"frequency_cm-1": 197, "symmetry": "A", "area_percent_of_strongest": 4, "kinetic_energy_and_motion": "O 53%, Ta 37%"}, {"frequency_cm-1": 202, "symmetry": "A", "area_percent_of_strongest": 2, "kinetic_energy_and_motion": "O 75%, Ta 16%"}, {"frequency_cm-1": 208, "symmetry": "A", "area_percent_of_strongest": 6, "kinetic_energy_and_motion": "O 76%, Ta 20%"}, {"frequency_cm-1": 210, "symmetry": "A", "area_percent_of_strongest": 13, "kinetic_energy_and_motion": "O 72%, Ta 22%"}, {"frequency_cm-1": 213, "symmetry": "A", "area_percent_of_strongest": 15, "kinetic_energy_and_motion": "O 77%, Ta 19%"}, {"frequency_cm-1": 218, "symmetry": "A", "area_percent_of_strongest": 8, "kinetic_energy_and_motion": "O 76%, Ta 17%"}, {"frequency_cm-1": 219, "symmetry": "A", "area_percent_of_strongest": 7, "kinetic_energy_and_motion": "O 82%"}, {"frequency_cm-1": 224, "symmetry": "A", "area_percent_of_strongest": 18, "kinetic_energy_and_motion": "O 83%"}, {"frequency_cm-1": 225, "symmetry": "A", "area_percent_of_strongest": 9, "kinetic_energy_and_motion": "O 80%"}, {"frequency_cm-1": 228, "symmetry": "A", "area_percent_of_strongest": 7, "kinetic_energy_and_motion": "O 66%, Ta 24%"}, {"frequency_cm-1": 233, "symmetry": "A", "area_percent_of_strongest": 17, "kinetic_energy_and_motion": "O 78%, Ta 15%"}, {"frequency_cm-1": 237, "symmetry": "A", "area_percent_of_strongest": 20, "kinetic_energy_and_motion": "O 79%"}, {"frequency_cm-1": 239, "symmetry": "A", "area_percent_of_strongest": 30, "kinetic_energy_and_motion": "O 81%"}, {"frequency_cm-1": 241, "symmetry": "A", "area_percent_of_strongest": 21, "kinetic_energy_and_motion": "O 78%"}, {"frequency_cm-1": 242, "symmetry": "A", "area_percent_of_strongest": 10, "kinetic_energy_and_motion": "O 71%, Ta 21%"}, {"frequency_cm-1": 246, "symmetry": "A", "area_percent_of_strongest": 19, "kinetic_energy_and_motion": "O 82%"}, {"frequency_cm-1": 247, "symmetry": "A", "area_percent_of_strongest": 18, "kinetic_energy_and_motion": "O 81%"}, {"frequency_cm-1": 251, "symmetry": "A", "area_percent_of_strongest": 12, "kinetic_energy_and_motion": "O 78%, Ta 17%"}, {"frequency_cm-1": 253, "symmetry": "A", "area_percent_of_strongest": 15, "kinetic_energy_and_motion": "O 85%"}, {"frequency_cm-1": 253, "symmetry": "A", "area_percent_of_strongest": 15, "kinetic_energy_and_motion": "O 88%"}, {"frequency_cm-1": 259, "symmetry": "A", "area_percent_of_strongest": 26, "kinetic_energy_and_motion": "O 93%"}, {"frequency_cm-1": 264, "symmetry": "A", "area_percent_of_strongest": 24, "kinetic_energy_and_motion": "O 89%"}, {"frequency_cm-1": 268, "symmetry": "A", "area_percent_of_strongest": 28, "kinetic_energy_and_motion": "O 87%"}, {"frequency_cm-1": 269, "symmetry": "A", "area_percent_of_strongest": 16, "kinetic_energy_and_motion": "O 80%"}, {"frequency_cm-1": 277, "symmetry": "A", "area_percent_of_strongest": 14, "kinetic_energy_and_motion": "O 83%"}, {"frequency_cm-1": 278, "symmetry": "A", "area_percent_of_strongest": 11, "kinetic_energy_and_motion": "O 87%"}, {"frequency_cm-1": 284, "symmetry": "A", "area_percent_of_strongest": 29, "kinetic_energy_and_motion": "O 85%"}, {"frequency_cm-1": 286, "symmetry": "A", "area_percent_of_strongest": 34, "kinetic_energy_and_motion": "O 77%, Ta 19%"}, {"frequency_cm-1": 289, "symmetry": "A", "area_percent_of_strongest": 46, "kinetic_energy_and_motion": "O 83%"}, {"frequency_cm-1": 293, "symmetry": "A", "area_percent_of_strongest": 25, "kinetic_energy_and_motion": "O 83%"}, {"frequency_cm-1": 296, "symmetry": "A", "area_percent_of_strongest": 8, "kinetic_energy_and_motion": "O 90%"}, {"frequency_cm-1": 309, "symmetry": "A", "area_percent_of_strongest": 4, "kinetic_energy_and_motion": "O 94%"}, {"frequency_cm-1": 310, "symmetry": "A", "area_percent_of_strongest": 4, "kinetic_energy_and_motion": "O 77%, Ta 20%"}, {"frequency_cm-1": 318, "symmetry": "A", "area_percent_of_strongest": 7, "kinetic_energy_and_motion": "O 95%"}, {"frequency_cm-1": 322, "symmetry": "A", "area_percent_of_strongest": 12, "kinetic_energy_and_motion": "O 91%"}, {"frequency_cm-1": 323, "symmetry": "A", "area_percent_of_strongest": 20, "kinetic_energy_and_motion": "O 94%"}, {"frequency_cm-1": 325, "symmetry": "A", "area_percent_of_strongest": 8, "kinetic_energy_and_motion": "O 82%, Ta 17%"}, {"frequency_cm-1": 329, "symmetry": "A", "area_percent_of_strongest": 18, "kinetic_energy_and_motion": "O 96%"}, {"frequency_cm-1": 331, "symmetry": "A", "area_percent_of_strongest": 13, "kinetic_energy_and_motion": "O 85%"}, {"frequency_cm-1": 336, "symmetry": "A", "area_percent_of_strongest": 6, "kinetic_energy_and_motion": "O 95%"}, {"frequency_cm-1": 341, "symmetry": "A", "area_percent_of_strongest": 8, "kinetic_energy_and_motion": "O 94%"}, {"frequency_cm-1": 342, "symmetry": "A", "area_percent_of_strongest": 4, "kinetic_energy_and_motion": "O 94%"}, {"frequency_cm-1": 347, "symmetry": "A", "area_percent_of_strongest": 3, "kinetic_energy_and_motion": "O 95%"}, {"frequency_cm-1": 351, "symmetry": "A", "area_percent_of_strongest": 4, "kinetic_energy_and_motion": "O 93%"}, {"frequency_cm-1": 356, "symmetry": "A", "area_percent_of_strongest": 10, "kinetic_energy_and_motion": "O 94%"}, {"frequency_cm-1": 361, "symmetry": "A", "area_percent_of_strongest": 4, "kinetic_energy_and_motion": "O 94%"}, {"frequency_cm-1": 363, "symmetry": "A", "area_percent_of_strongest": 3, "kinetic_energy_and_motion": "O 95%"}, {"frequency_cm-1": 370, "symmetry": "A", "area_percent_of_strongest": 3, "kinetic_energy_and_motion": "O 97%"}, {"frequency_cm-1": 374, "symmetry": "A", "area_percent_of_strongest": 14, "kinetic_energy_and_motion": "O 96%"}, {"frequency_cm-1": 375, "symmetry": "A", "area_percent_of_strongest": 14, "kinetic_energy_and_motion": "O 96%"}, {"frequency_cm-1": 383, "symmetry": "A", "area_percent_of_strongest": 7, "kinetic_energy_and_motion": "O 95%"}, {"frequency_cm-1": 386, "symmetry": "A", "area_percent_of_strongest": 5, "kinetic_energy_and_motion": "O 97%"}, {"frequency_cm-1": 390, "symmetry": "A", "area_percent_of_strongest": 6, "kinetic_energy_and_motion": "O 97%"}, {"frequency_cm-1": 394, "symmetry": "A", "area_percent_of_strongest": 3, "kinetic_energy_and_motion": "O 97%"}, {"frequency_cm-1": 404, "symmetry": "A", "area_percent_of_strongest": 10, "kinetic_energy_and_motion": "O 96%"}, {"frequency_cm-1": 411, "symmetry": "A", "area_percent_of_strongest": 7, "kinetic_energy_and_motion": "O 99%"}, {"frequency_cm-1": 413, "symmetry": "A", "area_percent_of_strongest": 8, "kinetic_energy_and_motion": "O 97%"}, {"frequency_cm-1": 416, "symmetry": "A", "area_percent_of_strongest": 62, "kinetic_energy_and_motion": "O 98%"}, {"frequency_cm-1": 425, "symmetry": "A", "area_percent_of_strongest": 15, "kinetic_energy_and_motion": "O 98%"}, {"frequency_cm-1": 428, "symmetry": "A", "area_percent_of_strongest": 23, "kinetic_energy_and_motion": "O 98%"}, {"frequency_cm-1": 435, "symmetry": "A", "area_percent_of_strongest": 18, "kinetic_energy_and_motion": "O 98%"}, {"frequency_cm-1": 446, "symmetry": "A", "area_percent_of_strongest": 21, "kinetic_energy_and_motion": "O 97%"}, {"frequency_cm-1": 455, "symmetry": "A", "area_percent_of_strongest": 15, "kinetic_energy_and_motion": "O 98%"}, {"frequency_cm-1": 459, "symmetry": "A", "area_percent_of_strongest": 8, "kinetic_energy_and_motion": "O 98%; stretches Ta–O"}, {"frequency_cm-1": 463, "symmetry": "A", "area_percent_of_strongest": 8, "kinetic_energy_and_motion": "O 98%; stretches Ta–O"}, {"frequency_cm-1": 469, "symmetry": "A", "area_percent_of_strongest": 6, "kinetic_energy_and_motion": "O 98%"}, {"frequency_cm-1": 472, "symmetry": "A", "area_percent_of_strongest": 14, "kinetic_energy_and_motion": "O 98%; stretches Ta–O"}, {"frequency_cm-1": 474, "symmetry": "A", "area_percent_of_strongest": 21, "kinetic_energy_and_motion": "O 98%; stretches Ta–O"}, {"frequency_cm-1": 482, "symmetry": "A", "area_percent_of_strongest": 18, "kinetic_energy_and_motion": "O 97%"}, {"frequency_cm-1": 486, "symmetry": "A", "area_percent_of_strongest": 6, "kinetic_energy_and_motion": "O 98%; stretches Ta–O"}, {"frequency_cm-1": 488, "symmetry": "A", "area_percent_of_strongest": 6, "kinetic_energy_and_motion": "O 98%"}, {"frequency_cm-1": 492, "symmetry": "A", "area_percent_of_strongest": 4, "kinetic_energy_and_motion": "O 97%"}, {"frequency_cm-1": 498, "symmetry": "A", "area_percent_of_strongest": 6, "kinetic_energy_and_motion": "O 97%; stretches Ta–O"}, {"frequency_cm-1": 520, "symmetry": "A", "area_percent_of_strongest": 3, "kinetic_energy_and_motion": "O 98%; stretches Ta–O"}, {"frequency_cm-1": 531, "symmetry": "A", "area_percent_of_strongest": 18, "kinetic_energy_and_motion": "O 97%"}, {"frequency_cm-1": 541, "symmetry": "A", "area_percent_of_strongest": 4, "kinetic_energy_and_motion": "O 97%"}, {"frequency_cm-1": 543, "symmetry": "A", "area_percent_of_strongest": 4, "kinetic_energy_and_motion": "O 98%; stretches Ta–O"}, {"frequency_cm-1": 550, "symmetry": "A", "area_percent_of_strongest": 6, "kinetic_energy_and_motion": "O 99%; stretches Ta–O"}, {"frequency_cm-1": 558, "symmetry": "A", "area_percent_of_strongest": 5, "kinetic_energy_and_motion": "O 98%; stretches Ta–O"}, {"frequency_cm-1": 564, "symmetry": "A", "area_percent_of_strongest": 4, "kinetic_energy_and_motion": "O 99%; stretches Ta–O"}, {"frequency_cm-1": 568, "symmetry": "A", "area_percent_of_strongest": 6, "kinetic_energy_and_motion": "O 98%; stretches Ta–O"}, {"frequency_cm-1": 570, "symmetry": "A", "area_percent_of_strongest": 4, "kinetic_energy_and_motion": "O 99%; stretches Ta–O"}, {"frequency_cm-1": 588, "symmetry": "A", "area_percent_of_strongest": 4, "kinetic_energy_and_motion": "O 97%"}, {"frequency_cm-1": 596, "symmetry": "A", "area_percent_of_strongest": 24, "kinetic_energy_and_motion": "O 97%; stretches Ta–O"}, {"frequency_cm-1": 598, "symmetry": "A", "area_percent_of_strongest": 11, "kinetic_energy_and_motion": "O 97%; stretches Ta–O"}, {"frequency_cm-1": 606, "symmetry": "A", "area_percent_of_strongest": 17, "kinetic_energy_and_motion": "O 98%; stretches Ta–O"}, {"frequency_cm-1": 615, "symmetry": "A", "area_percent_of_strongest": 24, "kinetic_energy_and_motion": "O 97%; stretches Ta–O"}, {"frequency_cm-1": 639, "symmetry": "A", "area_percent_of_strongest": 15, "kinetic_energy_and_motion": "O 96%; stretches Ta–O"}, {"frequency_cm-1": 644, "symmetry": "A", "area_percent_of_strongest": 38, "kinetic_energy_and_motion": "O 97%; stretches Ta–O"}, {"frequency_cm-1": 652, "symmetry": "A", "area_percent_of_strongest": 14, "kinetic_energy_and_motion": "O 98%; stretches Ta–O"}, {"frequency_cm-1": 668, "symmetry": "A", "area_percent_of_strongest": 18, "kinetic_energy_and_motion": "O 96%; stretches Ta–O"}, {"frequency_cm-1": 677, "symmetry": "A", "area_percent_of_strongest": 11, "kinetic_energy_and_motion": "O 97%; stretches Ta–O"}, {"frequency_cm-1": 733, "symmetry": "A", "area_percent_of_strongest": 15, "kinetic_energy_and_motion": "O 98%; stretches Ta–O"}, {"frequency_cm-1": 756, "symmetry": "A", "area_percent_of_strongest": 4, "kinetic_energy_and_motion": "O 99%; stretches Ta–O"}, {"frequency_cm-1": 855, "symmetry": "A", "area_percent_of_strongest": 4, "kinetic_energy_and_motion": "O 100%; stretches Ta–O"}, {"frequency_cm-1": 861, "symmetry": "A", "area_percent_of_strongest": 10, "kinetic_energy_and_motion": "O 98%; stretches Ta–O"}, {"frequency_cm-1": 873, "symmetry": "A", "area_percent_of_strongest": 1, "kinetic_energy_and_motion": "O 99%; stretches Ta–O"}, {"frequency_cm-1": 910, "symmetry": "A", "area_percent_of_strongest": "<1", "kinetic_energy_and_motion": "O 100%; stretches Ta–O"}], "optical_modes_by_where_symmetry_allows_them": {"Raman and infrared": "165A"}, "mean_electronic_permittivity": 5.67}, "structure": {"cell": {"a": 6.655, "b": 7.613, "c": 16.687, "alpha": 103.15, "beta": 94.23, "gamma": 90.06}, "sites": [["Bi", "1a", 0, 0, 0], ["Bi", "1a", 0.0025, 0.4811, 0.9764], ["Bi", "1a", 0.132, 0.0336, 0.5845], ["Bi", "1a", 0.1297, 0.5413, 0.6197], ["Bi", "1a", 0.2998, 0.9045, 0.7992], ["Bi", "1a", 0.3573, 0.3889, 0.7959], ["Bi", "1a", 0.4681, 0.7556, 0.016], ["Bi", "1a", 0.4751, 0.2534, 0.0173], ["Bi", "1a", 0.6162, 0.8046, 0.616], ["Bi", "1a", 0.6292, 0.2927, 0.5884], ["Bi", "1a", 0.669, 0.0984, 0.2009], ["Bi", "1a", 0.7206, 0.5939, 0.1897], ["Bi", "1a", 0.9013, 0.7033, 0.4116], ["Bi", "1a", 0.9587, 0.2159, 0.4048], ["Ta", "1a", 0.1915, 0.8427, 0.188], ["Ta", "1a", 0.1952, 0.341, 0.1902], ["Ta", "1a", 0.418, 0.4611, 0.4167], ["Ta", "1a", 0.4237, 0.9566, 0.4119], ["Ta", "1a", 0.828, 0.6462, 0.7936], ["Ta", "1a", 0.8334, 0.1417, 0.7908], ["O", "1a", 0.1228, 0.579, 0.7598], ["O", "1a", 0.1276, 0.1781, 0.7781], ["O", "1a", 0.1179, 0.505, 0.434], ["O", "1a", 0.1239, 0.9272, 0.4443], ["O", "1a", 0.1348, 0.5978, 0.2007], ["O", "1a", 0.1625, 0.3143, 0.0606], ["O", "1a", 0.1655, 0.739, 0.0616], ["O", "1a", 0.2421, 0.0777, 0.1605], ["O", "1a", 0.2882, 0.8222, 0.6656], ["O", "1a", 0.303, 0.9275, 0.2993], ["O", "1a", 0.3086, 0.9812, 0.9652], ["O", "1a", 0.3179, 0.3677, 0.2978], ["O", "1a", 0.316, 0.4717, 0.9347], ["O", "1a", 0.333, 0.3243, 0.6473], ["O", "1a", 0.3575, 0.2192, 0.4375], ["O", "1a", 0.4568, 0.9779, 0.5372], ["O", "1a", 0.4601, 0.563, 0.5369], ["O", "1a", 0.4711, 0.6983, 0.3952], ["O", "1a", 0.4912, 0.3664, 0.156], ["O", "1a", 0.4913, 0.7872, 0.1577], ["O", "1a", 0.5472, 0.1005, 0.8026], ["O", "1a", 0.553, 0.7032, 0.8035], ["O", "1a", 0.6449, 0.0378, 0.0725], ["O", "1a", 0.6947, 0.0068, 0.4012], ["O", "1a", 0.6992, 0.4034, 0.4058], ["O", "1a", 0.7378, 0.5294, 0.0644], ["O", "1a", 0.7766, 0.5397, 0.6687], ["O", "1a", 0.7744, 0.1382, 0.6723], ["O", "1a", 0.798, 0.41, 0.8208], ["O", "1a", 0.8812, 0.7813, 0.5385], ["O", "1a", 0.8872, 0.8817, 0.764], ["O", "1a", 0.9038, 0.1604, 0.912], ["O", "1a", 0.9113, 0.8939, 0.197], ["O", "1a", 0.9153, 0.2987, 0.2016], ["O", "1a", 0.9311, 0.7474, 0.9066], ["O", "1a", 0.9693, 0.2572, 0.533]], "relaxed_in": "r²SCAN", "starting_structure": "a measured one from the Crystallography Open Database"}, "ground_state": {"method": "r²SCAN", "program": "dft", "energy_above_hull_meV_per_atom": 3, "magnetic_order": "none"}, "notes_on_the_results": {"notes": ["Its lines under 50 cm⁻¹ aren't counted among the strongest, in the shares or in the efficiencies. They lie close to the laser's own line, and their areas go nearly as the inverse square of an unsure frequency. As calculated, and in percent of the strongest line above 50 cm⁻¹, those areas are 57 at 22, 33 at 28, 47 at 33, 98 at 36, 35 at 38, 52 at 40, 10 at 43, 16 at 48 and 35 at 50 cm⁻¹.", "The line at 104 cm⁻¹ is 100% as strong as the strongest, so a small error could make them change places.", "A spectrum might not resolve the strongest and the line at 96.0 cm⁻¹. As one line, they would have an efficiency of 167 × 10⁻⁹ per cm and steradian, but only vibrations that symmetry makes equal count as one line here.", "In the vibration at 97 cm⁻¹, with the largest move of an atom taken as 0.1 Å, the first-order changes of length include −0.02 to +0.03 Å for Ta–O (1.87 to 2.13 Å long, and changing most at 2.01) and −0.03 to +0.04 Å for Bi–O (2.05 to 2.45 Å long, and changing most at 2.27).", "The remaining notes are on the crystal's structure and ground state.", "The ground state's band edges weren't searched for again with spin–orbit coupling, so its gap with that may be too wide.", "Without spin–orbit coupling, a wide gap in r²SCAN of an oxide of Bi is typically within about 10% of the measured edge of absorption."]}, "run_times": {"this_property": ["r²SCAN DFPT Γ-point phonons, permittivity and Born charges with their ground state (56 atoms, 12 k-points, further k-points of its own for the field's response): 12 min on 16 vCPUs (AMD EPYC).", "r²SCAN DFPT Raman tensors and χ⁽²⁾ with their ground state (56 atoms, 6 k-points, 40-point k-mesh for the density and further k-points of its own for the field's response): 27 min on 16 vCPUs (Intel Xeon).", "Together these used 11 vCPU-hours."]}}